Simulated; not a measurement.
{"formula": "Mg2ZnRuO6", "space_group": "R3", "property": "plasma frequency and Fermi velocity", "method": {"name": "r²SCAN", "program": "The DFT code and BoltzTraP2 26.3.1", "known_error": "In our tests on 28 metals, its plasma frequencies missed the measured ones by 13% in the median and were mostly too high, most of all in the magnets Fe and FeSn, at 1.7 and 2.6 times the measured."}, "notes": ["BoltzTraP2 interpolated the bands from 980 irreducible k-points. The sums over the Fermi surface are at 300 K, without spin–orbit coupling. The plasma frequency is Drude's, unscreened. All electrons are taken to have one mean free path λ, which isn't calculated. Correlations that make electrons heavier are left out.", "These are the figures of the magnetic order that is given, and can change much with that order.", "The remaining notes are on the crystal's structure and ground state.", "Without a U, r²SCAN can turn an insulating oxide or halide with moments into a metal.", "r²SCAN can give a metal moments that are too large, or that the real one lacks, and can choose the wrong order."], "caution": "Some of these results are doubtful; see the notes after them.", "values": {"plasma_frequency_eV": 0.76, "rms_fermi_velocity_1e5_m_per_s": 0.91, "resistivity_times_mean_free_path_1e-16_ohm_m2": 82.4, "lowest_plasma_frequency_eV": 0.75, "highest_plasma_frequency_eV": 0.78, "resistivity_times_mean_free_path_along_best_axis_1e-16_ohm_m2": 80.6, "resistivity_times_mean_free_path_along_worst_axis_1e-16_ohm_m2": 83.4, "spin_polarisation_of_current_percent": 100}, "structure": {"cell": {"a": 5.114, "c": 13.729}, "sites": [["Mg", "3a", 0, 0, 0], ["Mg", "3a", 0, 0, 0.4965], ["Zn", "3a", 0, 0, 0.2171], ["Ru", "3a", 0, 0, 0.6994], ["O", "9b", 0.0004, 0.3633, 0.4333], ["O", "9b", -0.002, 0.7052, 0.6058]], "relaxed_in": "r²SCAN", "starting_structure": "a calculated one from the Alexandria database"}, "ground_state": {"method": "r²SCAN", "program": "dft", "energy_above_hull_meV_per_atom": 55, "magnetic_order": "ferromagnetic"}, "notes_on_the_results": {"notes": ["The plasma frequency is 0.75 eV in the ab plane and 0.78 along c, with a root mean square of 0.76.", "The resistivity times λ is 83.4 × 10⁻¹⁶ Ω m² in the ab plane and 80.6 along c, with a harmonic mean of 82.4.", "The mean plasma frequency is 0.76 eV for the majority spin and 0.00 eV for the minority spin, which add in squares. In these sums the two spins have 0.28 and 0.00 states per eV and atom. With one relaxation time, the current's spin polarisation is 100%, in favour of the majority spin.", "In this method it has few carriers, whose number rests on a slight overlap of the bands, so these figures are only rough.", "The remaining notes are on the crystal's structure and ground state.", "The Ru ions lie on a symmetry axis and, by a rough count from the net moment, may have their d level partly filled. Uniform strains that split it led to no clearly lower state, but no run started from a Jahn–Teller distortion that alternates from ion to ion. So r²SCAN could have missed a gap that needs such a distortion, or an order of the orbitals or charges.", "The ground state leaves out spin–orbit coupling, which is strong on Ru, and can change or remove the moments, and with them the order and any gap."]}, "run_times": {"this_property": ["r²SCAN single point with band energies, 5 runs (10 atoms, 1,024 k-points, spin-polarised): from 22 s (bands at 320 k-points) to 38 s (bands at 980 k-points) on 16 vCPUs (AMD EPYC), summing to 2.3 min.", "BoltzTraP2, band interpolation and Boltzmann transport, 3 runs (10 atoms, 3 bands): from 5 s (125 irreducible k-points) to 8 s (980 irreducible k-points) on 4 vCPUs (AMD EPYC), summing to 18 s.", "Together these used 38 vCPU-minutes."]}}